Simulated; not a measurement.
{"formula": "Ag2MnGeS4", "space_group": "I-42m", "property": "altermagnetism and spin splitting", "method": {"name": "r²SCAN", "program": "dft", "known_error": "Its classing of a given order agreed with a second analysis for all 137 antiferromagnets in our tests, so it is as sure as the calculated order and structure."}, "notes": ["In the calculated order, spins are opposed in half of the Mn–Mn pairs at 5.47 Å and in half at 7.05 Å. The real crystal's pattern can be another.", "The remaining notes are on the crystal's structure and ground state.", "r²SCAN can choose the wrong magnetic order, or give one to a crystal that really has none."], "caution": "The crystal's structure or ground state is in some doubt; see the notes after the results.", "structure": {"cell": {"a": 5.475, "c": 11.79}, "sites": [["Ag", "4d", 0, 0.5, 0.25], ["Mn", "2a", 0, 0, 0], ["Ge", "2b", 0, 0, 0.5], ["S", "8i", 0.2346, 0.2346, 0.3892]], "relaxed_in": "r²SCAN", "starting_structure": "a calculated one from the Alexandria database"}, "values": {"is_altermagnet": false, "largest_spin_moment_within_a_sphere_μB": 4.21}, "ground_state": {"method": "r²SCAN", "program": "dft", "energy_above_hull_meV_per_atom": 22, "magnetic_order": "antiferromagnetic"}, "notes_on_the_results": {"notes": ["It isn't an altermagnet, since a translation takes one spin's atoms to the other's, which makes the two spins' bands the same at every k-point. None of the orders that were searched is one.", "The remaining notes are on the crystal's structure and ground state.", "The crystal lies 22 meV per atom above another structure of this formula, one built by analogy with a form of Li₂MnGeS₄, in space group Pna2_1.", "Without a U, the gap in r²SCAN of a compound with moments on an open d shell can be several times too narrow."]}}